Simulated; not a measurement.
{"formula": "Cs5Rb2Au5", "space_group": "C2/m", "property": "plasma frequency and Fermi velocity", "method": {"name": "r²SCAN", "program": "The DFT code and BoltzTraP2 26.3.1", "known_error": "In our tests on 28 metals, its plasma frequencies missed the measured ones by 13% in the median and were mostly too high, most of all in the magnets Fe and FeSn, at 1.7 and 2.6 times the measured."}, "notes": ["BoltzTraP2 interpolated the bands from 264 irreducible k-points. The sums over the Fermi surface are at 300 K, without spin–orbit coupling. The plasma frequency is Drude's, unscreened. All electrons are taken to have one mean free path λ, which isn't calculated. Correlations that make electrons heavier are left out."], "values": {"plasma_frequency_eV": 1.62, "rms_fermi_velocity_1e5_m_per_s": 2.74, "resistivity_times_mean_free_path_1e-16_ohm_m2": 54.2, "lowest_plasma_frequency_eV": 1.19, "highest_plasma_frequency_eV": 2.09, "resistivity_times_mean_free_path_along_best_axis_1e-16_ohm_m2": 33.9, "resistivity_times_mean_free_path_along_worst_axis_1e-16_ohm_m2": 93.7}, "structure": {"cell": {"a": 16.785, "b": 4.932, "c": 14.835, "beta": 106.04}, "sites": [["Cs", "2a", 0, 0, 0], ["Cs", "4i", 0.1587, 0, 0.5489], ["Cs", "4i", 0.2411, 0, 0.849], ["Rb", "4i", 0.464, 0, 0.716], ["Au", "2d", 0, 0.5, 0.5], ["Au", "4i", 0.1892, 0, 0.308], ["Au", "4i", 0.3813, 0, 0.0778]], "relaxed_in": "r²SCAN", "starting_structure": "a calculated one from the Alexandria database"}, "ground_state": {"method": "r²SCAN", "program": "dft", "energy_above_hull_meV_per_atom": 51, "magnetic_order": "none"}, "notes_on_the_results": {"notes": ["The plasma frequency is 2.09 eV along b, 1.46 at 15° from a and 1.19 at 15° from the normal to the ab plane, with a root mean square of 1.62. On their own k-mesh, these sums have 0.66 states per eV and atom at the Fermi level.", "The resistivity times λ is 33.9 × 10⁻¹⁶ Ω m² along b, 65.8 at 15° from a and 93.7 at 15° from the normal to the ab plane, with a harmonic mean of 54.2."]}, "run_times": {"this_property": ["r²SCAN single point with band energies, 5 runs (12 atoms, 80 k-points): from 15 s (bands at 39 k-points) to 61 s (bands at 320 k-points) on 16 vCPUs, summing to 2.9 min.", "BoltzTraP2, band interpolation and Boltzmann transport, 3 runs (12 atoms, 4 bands): from 2 s (39 irreducible k-points) to 2 s (264 irreducible k-points) on 4 vCPUs (Intel Xeon), summing to 6 s.", "Together these used 46 vCPU-minutes."]}}